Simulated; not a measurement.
{"formula": "LiSrLaF6", "space_group": "P3", "property": "effective masses", "method": {"name": "r²SCAN without spin–orbit coupling or phonons, as the bare bands' conductivity masses, averaged over each edge's carriers at 300 K", "program": "The DFT code and BoltzTraP2 26.3.1"}, "notes": ["A carrier's mass is the harmonic mean over directions.", "The distance to the next band is the least at one k-point, among the states within 0.1 eV of the edge.", "A density-of-states mass gives the effective density of states at 300 K, and can lie under the conductivity mass where a band isn't parabolic.", "Values are capped at 50 mₑ. A heavier mass is only rough, and the interpolation's noise can make it far too light.", "The remaining notes are on the crystal's structure and ground state.", "The gap of a halide in r²SCAN is typically 25 to 35% too narrow, by our tests."], "caution": "Some of these results are doubtful; see the notes after them.", "values": {"electron_mass_mₑ": "over 50", "electron_masses_by_direction_mₑ": {"in the ab plane": "over 50", "along c": 25}, "electron_density_of_states_mass_mₑ": 42, "effective_density_of_conduction_states_at_300_K_per_cm3": 6.9e+21, "conduction_bottom_at": "A", "distance_to_the_next_conduction_band_eV": 0.04, "hole_mass_mₑ": 4.7, "hole_masses_by_direction_mₑ": {"in the ab plane": 5.7, "along c": 3.5}, "hole_density_of_states_mass_mₑ": 5.1, "effective_density_of_valence_states_at_300_K_per_cm3": 2.9e+20, "valence_top_at": "Γ", "distance_to_the_next_valence_band_eV": 0.02}, "structure": {"cell": {"a": 5.885, "c": 3.933}, "sites": [["Li", "1a", 0, 0, 0], ["Sr", "1b", "1/3", "2/3", 0.263], ["La", "1c", "2/3", "1/3", 0.742], ["F", "3d", 0.0855, 0.7245, 0.7642], ["F", "3d", 0.3748, 0.1009, 0.2405]], "relaxed_in": "r²SCAN", "starting_structure": "a calculated one, made by putting other elements into a structure from the Materials Project or the Crystallography Open Database and relaxing it with the learned potential PET-OMat"}, "ground_state": {"method": "r²SCAN", "program": "dft", "energy_above_hull_meV_per_atom": 45, "magnetic_order": "none"}, "notes_on_the_results": {"notes": ["Electrons, whose edge lies at A: 540 mₑ in the ab plane and 24.7 along c, with a harmonic mean of 68. Their density-of-states mass, with all bands and valleys, is 42.1 mₑ. At the edge's own wavevector, the next band lies 0.10 eV higher. Among the states within 0.1 eV of the edge, that vertical distance falls to about 0.04 eV.", "HSE06 puts the conduction bottom at Γ, so the electrons' masses may differ from these.", "The remaining notes are on the crystal's structure and ground state.", "The crystal's relaxation moved far from the starting structure."], "on_the_method": {"known_error": "We have no test on bands as narrow as its electrons' and holes', whose masses depend strongly on the functional, and whose real carriers often hop as small polarons."}}, "run_times": {"this_property": ["r²SCAN single point with band energies, 2 runs (9 atoms, 96 k-points): 15 s (bands at 19 k-points) and 29 s (bands at 94 k-points) on 4 vCPUs (Intel Xeon).", "r²SCAN single point with band energies, 3 runs (9 atoms, 96 k-points): from 10 s (bands at 304 k-points) to 21 s (bands at 320 k-points) on 16 vCPUs (Intel Xeon), summing to 50 s.", "BoltzTraP2, band interpolation and Boltzmann transport (9 atoms, 13 bands, 377 irreducible k-points): 17 s on 4 vCPUs (AMD EPYC).", "Together these used 17 vCPU-minutes."]}}